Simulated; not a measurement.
{"formula": "Be5Te3Se2", "space_group": "I-4m2", "property": "point defect", "of": {"defect": "Co on Be's site", "site": ["Be", "4e", 0, 0, 0.1968]}, "method": {"name": "r²SCAN supercell at one k-point, searched from several starting structures in PBEsol, corrected for its size, and set against HSE06's band edges", "program": "VASP 6.6.1, with our DFT code for the band edges and the permittivity, and pydefect 0.10.1 for the correction", "known_error": "Twenty-nine levels of Ti to Cu, nearly all in tetrahedral semiconductors, were 0.2 eV from measured ones on average, but both in gaps of over 3.5 eV were 0.8 too high; formation energies were 0.5 eV off for Schottky and Frenkel pairs, nearly all in halides, and a like calculation of neutral oxygen vacancies was 0.8 eV off."}, "notes": ["The remaining notes are on the crystal's structure and ground state.", "The gap in r²SCAN is typically 20 to 30% too narrow, by our tests.", "With spin–orbit coupling a gap in r²SCAN is usually too narrow, so it needn't be nearer the real one than the gap without."], "caution": "Some of these results are doubtful; see the notes after them.", "values": {"host_band_gap_eV": 2.66, "stable_charges": [0, -1], "further_charges_may_be_stable": true, "transition_levels": [{"charges": "0/-1", "above_valence_band_eV": 1.77, "below_conduction_band_eV": 0.89}], "formation_energy_with_fermi_level_at_valence_band_top_eV": {"+2": 1.34, "+1": 0.7, "0": 0.51, "-1": 2.29, "-2": 5.7}, "formation_energy_with_fermi_level_in_mid_gap_eV": 0.51, "growth_for_these_energies": {"favours_the_defect": "most", "chemical_potentials_from_elements_at_0_K_eV": {"Co": 0.0, "Be": -0.68}, "in_equilibrium_with": ["the phases into which the crystal would decompose, in its place", "elemental Co", "solid BeTe from the Materials Project", "solid CoTe₂ from the Materials Project"]}, "unpaired_electrons": {"0": 3, "-1": 2}, "capture_of_a_carrier": {"charge_before": -1, "captures": "hole", "zero_phonon_line_eV": 1.77, "relaxation_energy_eV": 0.19, "mean_phonon_energy_meV": 44, "huang_rhys_factor": 4.2, "classical_barrier_to_nonradiative_capture_eV": 3.36, "emission_peak_if_radiative_eV": 1.58, "emission_width_at_300_K_eV": 0.26}}, "structure": {"cell": {"a": 3.871, "c": 27.197}, "sites": [["Be", "2a", 0, 0, 0], ["Be", "4e", 0, 0, 0.1968], ["Be", "4e", 0, 0, 0.4098], ["Te", "2c", 0, 0.5, 0.25], ["Te", "4f", 0, 0.5, 0.6437], ["Se", "4f", 0, 0.5, 0.0451]], "relaxed_in": "r²SCAN", "starting_structure": "a calculated one, made by putting other elements into a structure from the Materials Project or the Crystallography Open Database and relaxing it with the learned potential PET-OMat"}, "ground_state": {"method": "r²SCAN", "program": "our DFT code", "energy_above_hull_meV_per_atom": 34, "magnetic_order": "none"}, "notes_on_the_results": {"notes": ["Charges from +3 to −3 were calculated, in a supercell of 90 atoms whose images lie 11.6 Å apart. There, at one mean-value k-point, away from Γ, VASP relaxed 35 defect structures with PBEsol, and then, with r²SCAN, the best at each charge that the defect held. A relaxation stops, often at its first step in the second functional, once it is predicted to gain under 4 meV more in the first or 8 meV in the second, and that gain is counted. One that runs out of steps may have up to 50 meV left. The size correction (after Kumagai and Oba) uses a static permittivity of 8.0 to 8.2 by axis. Of three sites it is on the one that is lowest at a charge of +1, by 0.15 and 0.62 eV in PBEsol. Its other charges were started only there, and on another site its levels may differ.", "Aligned by the mean electrostatic potential, HSE06's valence-band top lies 0.30 eV below r²SCAN's, and its conduction-band bottom 0.03 eV above r²SCAN's, whose gap is 2.33 eV with the supercell's settings. These values leave out spin–orbit coupling, which narrows the ground state's gap by 0.27 eV. Unless it is said below, a deep level stays put while those edges move, so its depth changes by that edge's shift.", "No positive state was found to be stable in the gap (though the crossing (+1/0) lies only 0.19 eV inside the valence band).", "At a charge of 0, with three unpaired electrons and 87% of the atoms' spin on one Co, it has 4 Te at 2.52 Å, where Be had 4 Te at 2.42 Å. At a charge of −1, with two unpaired electrons and 95% of the atoms' spin on one Co, it has 4 Te at 2.49 to 2.53 Å, where Be had 4 Te at 2.42 Å.", "These energies put the crystal 34 meV per atom above its competing phases of other formulas, so it is taken as level with them, which narrows the chemical potentials' range or fixes them.", "At a charge of −1 the defect can capture a hole from the valence-band top, which frees 1.77 eV. The atoms then move, by 2.3 amu^½ Å in mass-weighted distance, and give 0.19 eV to phonons, so the emission peaks at 1.58 eV. Of that relaxation, 0.05 eV is the correction for the cell's size, mostly for the ions' polarisation beyond it. The motion and its forces are only those within the cell. By the forces that set off that motion, the phonons' mean energy is 44 meV, and so the Huang–Rhys factor is 4.2. That makes the band 0.21 eV wide at half its height in the cold, and 0.26 eV at 300 K. The two states' parabolas cross 3.4 eV up, which is the classical barrier to capture without light. Any error in HSE06's gap passes into these energies. Stiff modes rule the phonons' mean energy, so the Huang–Rhys factor is a lower bound. This isn't the light of a transition within Co's own d or f shells, which wasn't calculated. In our tests in GaN, this method's emission peaks were 0.15 to 0.9 eV too low.", "Where Co has a partly filled d or f shell, its levels are less sure, since r²SCAN misplaces such a shell. At a charge of +1 the defect misses being stable only because an empty level with a wide orbital is taken to move with the valence-band top. If that level is really the defect's own, the defect may turn positive in the gap after all.", "These numbers aren't settled, and are only for information. With the Fermi level at the valence-band top, the formation energy came out at 1.88 eV at a charge of +3.", "With the Fermi level at the valence-band top, the formation energy is 9.91 eV at a charge of −3. By these runs that charge is never stable, and in a larger cell the defect may not keep it.", "With the Fermi level less than 0.37 eV below the conduction-band bottom its energy is below zero, so it would form until it had pushed the Fermi level back.", "At a charge of +2, +1 and −2, where it isn't stable, the last carriers may be the band's own, which only so small a cell holds near the defect. Only the nearest neighbours are listed, so longer bonds may be left out. HSE06 often makes so wide a gap too narrow, by a few tenths of an eV or, in the widest, by over 2 eV, so levels may lie further from one edge or both than is given, and one just inside the true gap may be missed. The edges' error also passes into the formation energies of charged states, and of those with a shallow or localised carrier."]}, "run_times": {"this_property": ["Our DFT code, r²SCAN single point (10 atoms, 49 k-points): 9 s on 4 vCPUs (AMD EPYC).", "Our DFT code, HSE06 single point with band energies (10 atoms, 49 k-points, bands at 3 k-points): 67 s on 16 vCPUs (AMD EPYC).", "Our DFT code, r²SCAN single point with band energies (10 atoms, 144 k-points, bands at 4 k-points): 11 s on 4 vCPUs (AMD EPYC).", "Our DFT code, r²SCAN DFPT Γ-point phonons, permittivity and Born charges with their ground state (10 atoms, 81 k-points, further k-points of its own for the field's response): 34 s on 16 vCPUs (AMD EPYC).", "pydefect, finite-size charge corrections, 41 runs: 2 to 3 s each on 4 vCPUs, summing to 1.8 min.", "Its runs, timed or not, include those on the perfect crystal, and any on an element, but not those behind its hull of competing phases."]}}